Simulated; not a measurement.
{"film": "amorphous In–Ga–Zn oxide (In:Ga:Zn = 1:3:6)", "defect": "one added H", "series": "Added H atoms in amorphous In–Ga–Zn oxide (In:Ga:Zn = 1:3:6), from site to site", "method": "Plane-wave PAW DFT in our DFT code, at the one k-point (¼, ¼, ¼) and at the film's own fixed lattice. r²SCAN found the structures, with the middle of a smooth cutoff at 330 eV in the searches and then at 540 eV. HSE06, DD-PBE0 and HISS are single points at those structures, at 510 eV. DD-PBE0 has 1/ε∞ = 0.288 of exact exchange, by the film's calculated ε∞, and HISS is a double range-separated hybrid. An even number of electrons was relaxed without spin, and then tested for a lower magnetic state in r²SCAN, but in the hybrids only at saddles with a narrow gap. \"HSE06, relaxed\" is no single point, but has each structure converged again in HSE06. At each charge DFT relaxed starting structures about the site, and for a full shell that stayed there a learned potential proposed more. The lowest form at the site was taken, which needn't be the lowest in the cell. Where hops were searched, it then settled, step by step, into any lower minimum that it reaches with its electrons kept, either over less than 0.2 eV or, if that minimum is no hop away, by a way no higher than its lowest hop. Values are for the settled form unless they say otherwise. H was searched throughout one sphere, of radius 3.5 Å about an O, so its forms lie at different places. At +1 it's a hydroxyl. At −1 it was searched as H⁻ on metal, and separately as a hydroxyl beside two electrons that metals trap within 4.2 Å of the H, and a level takes the lower of those in each method unless it says otherwise. That second search mostly began by drawing two metals together as the O between them made way. It had no learned potential, hops or settling, so how fast its form arises is unknown, and charge 0 wasn't started from it. A formation energy has the Fermi level at the conduction edge, counts O from ½O₂ and H from ½H₂ at rest, and has Kumagai and Oba's correction for a charge's images. A level (q/q′) is the Fermi level at which those charges tie. Levels are counted from the same method's conduction edge in the perfect cell, with its atoms at rest, so a negative one is in the gap and a positive one in the band. That edge is at Γ, from a 2×2×2 mesh. Electrons that spread over more than a quarter of the atoms are the band's, and give no value. Atoms' shares and charges, lengths and harmonic wavenumbers are r²SCAN's. A free energy adds the ideal gas and three modes for each atom that comes or goes, and no other change in the film's vibrations or edges. To see whether the glass itself had relaxed, each full shell's form was undone, with any missing O put back in the best of up to 25 holes. A form one hop away wasn't, and may include such a gain. It's the end of one of the lowest few hops, and others may end lower. In, Ga and Zn count as bonded to O within 2.65, 2.35 and 2.5 Å, and to H within 2.45, 2.2 and 2.25. A bond to O is broken or made if it passes that by 0.15 Å on both sides. Coordinates are in Å from the O, the vacant site, the H or the middle of two H.", "film's_making": "The film is modelled by 8 cubic, periodic and stoichiometric cells of 154 atoms, with no surface and no hydrogen of their own. A learned potential cooled each from a melt, at 10 K/ps from 1,900 to 700 K, at no pressure. r²SCAN relaxed the cells to zero pressure, though a cube keeps a shear stress of about 1 GPa, and aged them: it put a vacancy (neutral, and +2) or a proton at each O, or a hydride beside each metal atom, relaxed, undid that and relaxed again, and kept any form that was over 0.04 eV lower with no O–O or metal–metal bond. A wider search can still find lower ones. A sputtered or ALD film isn't made so, and its structure may differ.", "known_errors": "At 34 sites r²SCAN's search was repeated with twice the effort and another seed. Of their 60 forms, 49 kept their energy within 0.05 eV. Seven came out lower, by up to 0.4 eV (about 30% of r²SCAN's gap), and four higher, by up to 0.75. Forms in five compositions were relaxed again in cells eight times as large, in r²SCAN at the lower cutoff and with no new search. Some bare vacancies then gave their electrons to the band, and fell by 0.4 to 1.5 eV (30% of r²SCAN's gap or more), so the small cell can hold forms that a film wouldn't. They were all three neutral ones whose filled level lay within 0.3 eV of the conduction edge, three of 13 from there to 0.7, and seven of nine at +1 within 0.6, but none of 13 deeper forms. With electrons kept at the defect, 39 levels moved by 0.05 eV (root mean square; 4% of that gap), and 81 formation energies by 0.06, but 20 others, in which more than five atoms move over 0.5 Å, by 0.18 (15%). At the same structures, 16 r²SCAN levels differed in VASP by 0.04 eV, and 40 formation energies by 0.07 (root mean squares; 3 and 5% of the gap). From each method's conduction edge, 29 levels lay on average 0.57 eV higher in r²SCAN than in the RPA with G₀W₀'s edge, and 0.40 higher in HSE06 (19 and 14% of G₀W₀'s gap). DD-PBE0's and HISS's differed from the RPA's by 2 and 5% of it (root mean squares), though their gaps are 17% wider. Those tests were made before the hydroxyl was searched at −1. With about twice the starts its energy stayed within 0.05 eV at 17 of 24 sites, fell at six, by up to 0.3 eV (about 25% of r²SCAN's gap), and rose at one, by 0.4. A site then also starts from the whole cell's other minima, which lowered about one in eight, by a median of 0.3 eV and up to 1.2. Others may be missed by as much. In cells eight times as large, 20 forms with two electrons trapped beside one H were relaxed again too. Five of the nine whose filled level lay over r²SCAN's conduction edge or within 0.3 eV of it gave them to the band, but none of 11 deeper ones. With their electrons kept, their levels moved by 0.05 eV (root mean square; 3% of r²SCAN's gap). With the hydroxyl, 13 r²SCAN levels differed in VASP by 0.02 eV (2% of the gap), and 11 lay on average 0.57 eV over the RPA's, HSE06's 0.36 over, DD-PBE0's 0.04 under and HISS's 0.06 over (19, 12, 1 and 2% of G₀W₀'s gap). The correction for images puts its whole charge at the H, which by a model of two point charges lowers its level by about 0.02 eV.", "lab_check": "We found no measured thermodynamic level or formation energy of this defect in an amorphous film, so those and their trends with composition are unchecked. r²SCAN and HSE06 make H a shallow donor in crystalline ZnO, In₂O₃ and β-Ga₂O₃, as H or muonium is observed to be, while DD-PBE0 and HISS put its (+1/−1) level 0.3 eV under β-Ga₂O₃'s conduction edge. In dense amorphous InGaZnO₄ each method makes the lowest H⁺ stabler than the lowest H⁻ up to the conduction edge, in all eight cells, and in HSE06 no neutral atom was stable at any of 58 sites, as measured carriers and muons imply. A hydroxyl beside two trapped electrons, which was searched after that check, is stabler than the cell's lowest H⁺ at the edge in one of them in DD-PBE0 and HISS, and in none in r²SCAN or HSE06. With no bar set, H⁻'s filled level there (at the 50 or so sites where it stood out from the valence band) was on average 27% shallower in HSE06 than a measured state that grows with H but may be OH's, and 3 to 6% deeper in HISS and DD-PBE0. Five of hydrogen's harmonic wavenumbers in crystalline ZnO and In₂O₃ were 5.3% from measured ones in r²SCAN (root mean square, with the stretches' anharmonicity taken out), which just misses our bar of 5%. HSE06's gap of amorphous InGaZnO₄ is 21% under measured ones, and DD-PBE0's and HISS's are 8 to 9% over.", "cell": {"atoms": "In7 Ga21 Zn42 O84", "side_Å": 12.59, "film's_density_g/cm³": 5.44}, "site": "cell 7, site 102, an O that was chosen at random, apart from its cell's others", "cell's_gap_eV": {"r²SCAN": 1.67, "HSE06": 2.87, "DD-PBE0": 3.94, "HISS": 3.77, "HSE06, relaxed": 2.91}, "calculated_static_permittivity_in_the_correction": 11.7, "charges": [{"charge": "+1", "starting_structures": "57, of which 14 went to another place or bonding", "hydrogen_is": "a hydroxyl", "hydrogen": [{"nearest_O_Å": 0.971, "next_O_Å": 2.6, "between_those_O_Å": 3.05, "nearest_O's_metals": "Ga at 1.93 Å (4 O), Zn at 2.09 Å (4 O)", "Bader_charge_e": 0.59}], "from_the_chosen_site_Å": 2.98, "film's_change": {"furthest_move": "In by 0.46 Å", "bonds_made": "1 In–O"}, "atoms_within_3.5_Å_xyz": "H 0.00 0.00 0.00; O 0.24 -0.84 -0.42; Ga -0.44 -1.07 -2.21; Zn -0.57 -2.38 0.73; O 2.01 1.63 -0.23; O 0.44 0.37 2.58; O -0.39 0.71 -2.84; In 2.93 -0.46 -0.26; Zn 1.49 1.48 -2.20; Zn -1.58 1.89 -1.92; O -0.50 3.00 0.90; O -2.48 -1.90 0.70; O -2.78 1.53 -0.57; In 1.93 1.73 1.97; O -2.57 0.95 2.00; O 2.94 -0.24 1.78; Zn 1.52 -1.37 2.81", "H's_wavenumbers_cm⁻¹": [3678, 893, 682], "formation_energy_eV": {"r²SCAN": -0.52, "HSE06": -0.26, "DD-PBE0": 0.18, "HISS": 0.07, "HSE06, relaxed": -0.24}, "of_which_the_images'_correction_in_r²SCAN_eV": 0.14, "a_lower_form_one_hop_away": {"hop": "the proton moves to another O", "barrier_in_r²SCAN_eV": 0.72, "formation_energy_eV": {"r²SCAN": -0.61, "HSE06": -0.36, "DD-PBE0": 0.07, "HISS": -0.06, "HSE06, relaxed": -0.34}}}, {"charge": "0", "searched_without": "any start from the hydroxyl beside trapped electrons, which with one electron may be a form too, and the lowest", "starting_structures": "2, of which 1 gave electrons to the conduction band", "hydrogen_is": "H on metal", "hydrogen": [{"nearest_O_Å": 2.522, "its_metals": "Zn at 1.66 Å (3 O), Zn at 1.73 Å (3 O)", "Bader_charge_e": -0.3}], "from_the_chosen_site_Å": 2.96, "film's_change": {"furthest_move": "O by 0.65 Å", "move_over_0.5_Å": "1 O", "bonds_broken": "2 Zn–O", "bonds_made": "1 In–O"}, "formation_energy_eV": {"r²SCAN": 1.72, "HSE06": 2.22, "DD-PBE0": 2.29, "HISS": 2.4}}, {"charge": "−1", "searched_as": "H⁻ on metal", "starting_structures": "45, of which 6 went to another place or bonding and 2 gave electrons to the conduction band", "hydrogen_is": "H on metal", "hydrogen": [{"nearest_O_Å": 2.501, "its_metals": "Zn at 1.63 Å (3 O), Zn at 1.72 Å (3 O)", "Bader_charge_e": -0.43}], "from_the_chosen_site_Å": 2.96, "film's_change": {"furthest_move": "O by 0.72 Å", "move_over_0.5_Å": "1 O and 2 Zn", "bonds_broken": "2 Zn–O", "bonds_made": "1 In–O"}, "atoms_within_3.5_Å_xyz": "H 0.00 0.00 0.00; Zn 0.95 -0.48 1.23; Zn 0.58 1.36 -0.87; O 0.98 0.08 -2.30; O -2.40 -0.14 1.03; Zn -2.08 1.78 0.65; O -1.05 2.37 -1.12; O 1.99 1.03 1.74; Zn 1.92 -1.53 -1.44; Ga -2.60 -1.16 -0.50; O -0.06 -0.83 2.80; O 2.35 -1.72 0.54; O -2.31 -0.20 -2.01; Zn -0.73 -0.19 -3.14; Zn 0.94 2.70 1.61; O -1.80 -2.77 -0.25; Ga -1.86 -0.79 2.64; O 1.90 2.76 -0.24; O -0.93 2.62 1.94", "H's_wavenumbers_cm⁻¹": [1620, 1071, 562], "highest_filled_Kohn–Sham_level_with_over_8%_on_H,_where_near_or_over_the_valence_edge_eV": {"r²SCAN": -1.25, "HSE06": -2.37, "DD-PBE0": -3.43, "HISS": -3.21, "HSE06, relaxed": -2.37}, "formation_energy_eV": {"r²SCAN": 0.36, "HSE06": 0.16, "DD-PBE0": -0.32, "HISS": -0.27, "HSE06, relaxed": 0.13}, "of_which_the_images'_correction_in_r²SCAN_eV": 0.12, "to_add_for_a_free_energy_eV": {"for its H, against 0.05 bar of H₂": {"100 °C": 0.32}}}, {"charge": "−1", "searched_as": "a hydroxyl beside two trapped electrons", "starting_structures": "92, of which 23 gave electrons to the conduction band, 11 went to another place or bonding and 1 trapped their charge elsewhere in the film", "hydrogen_is": "a hydroxyl", "hydrogen": [{"nearest_O_Å": 0.976, "next_O_Å": 1.76, "between_those_O_Å": 2.72, "nearest_O's_metals": "Zn at 1.95 Å (3 O), Zn at 2.00 Å (4 O), Zn at 2.22 Å (5 O)", "Bader_charge_e": 0.6}], "trapped_electrons": {"of_the_highest_filled_level": "Zn with 3 O has 17% (and gains 0.43 e), Zn with 3 O has 15% (and gains 0.43 e), Zn with 3 O has 11% (and gains 0.28 e)", "closest_of_those_metals": "Zn–Zn at 2.45 Å, against 3.06 in the perfect film"}, "from_the_chosen_site_Å": 3.25, "film's_change": {"furthest_move": "O by 2.18 Å", "move_over_0.5_Å": "1 O and 2 Zn", "bonds_broken": "4 Zn–O", "bonds_made": "1 In–O and 1 Zn–O"}, "atoms_within_3.5_Å_xyz": "H 0.00 0.00 0.00; O 0.91 0.09 -0.33; O -1.63 0.13 0.65; Zn 2.00 0.11 1.29; Ga -2.06 -0.89 -0.86; Zn 1.22 1.78 -1.35; Zn -1.52 2.13 0.32; O 0.62 -0.51 2.51; Ga -1.18 -0.51 2.31; O -1.26 -2.49 -0.57; O -1.76 0.10 -2.35; Zn 2.30 -1.07 -1.63; O -0.49 2.68 -1.44; O 1.55 0.51 -2.78; O -0.32 2.87 1.62; O 3.06 -1.36 0.33; Zn 1.57 2.74 1.39; Zn -0.18 0.14 -3.49", "H's_wavenumbers_cm⁻¹": [3438, 915, 832], "trapped_electrons'_Kohn–Sham_level_eV": {"r²SCAN": -0.5, "HSE06": -1.2, "DD-PBE0": -2.15, "HISS": -1.73, "HSE06, relaxed": -1.19}, "formation_energy_eV": {"r²SCAN": 0.67, "HSE06": 0.51, "DD-PBE0": 0.11, "HISS": 0.4, "HSE06, relaxed": 0.47}, "of_which_the_images'_correction_in_r²SCAN_eV": 0.11, "relaxed_at_+1,_in_r²SCAN_at_the_lower_cutoff": {"over_the_form_given_at_+1_eV": 0.11, "film's_furthest_atom_from_its_first_place_Å": 0.61}}], "level_(+1/−1)_from_the_conduction_edge_eV": {"r²SCAN": 0.44, "HSE06": 0.21, "DD-PBE0": -0.25, "HISS": -0.17, "HSE06, relaxed": 0.18}, "that_level_with_each_form_at_−1_eV": {"searched as H⁻ on metal": {"r²SCAN": 0.44, "HSE06": 0.21, "DD-PBE0": -0.25, "HISS": -0.17, "HSE06, relaxed": 0.18}, "searched as a hydroxyl beside two trapped electrons": {"r²SCAN": 0.6, "HSE06": 0.39, "DD-PBE0": -0.03, "HISS": 0.16, "HSE06, relaxed": 0.35}}, "that_level_with_the_lower_forms_one_hop_away_eV": {"r²SCAN": 0.49, "HSE06": 0.26, "DD-PBE0": -0.2, "HISS": -0.11, "HSE06, relaxed": 0.24}, "stable_charge_at_the_conduction_edge,_before_any_hop": {"r²SCAN": "+1", "HSE06": "+1", "DD-PBE0": "−1", "HISS": "−1", "HSE06, relaxed": "+1"}, "those_methods_agree_on_it": false, "notes": ["At charge 0, in relaxed HSE06, the electrons lie in the conduction band, so there is no value.", "At charge 0, the program warns of gap_may_close in relaxed HSE06.", "At charge 0, relaxing in HSE06 led to another structure, with a move of 1.9 Å, so that has no value.", "In the first form at −1, the film doesn't go back once the defect is undone, but in r²SCAN stays 0.07 eV over where it began.", "In the second form at −1, the film doesn't go back once the defect is undone, but in r²SCAN stays 0.98 eV over where it began."], "note_on_the_runs": "A run of rough relaxations has up to four, with the time of all and the steps of the longest.", "run_times": ["rough r²SCAN relaxations of a search, in our DFT code, 32 runs (154 to 155 atoms): 41 to 542 s each on 8 vCPUs (AMD EPYC, Intel Xeon).", "relaxations with a learned potential, and not DFT, 2 runs (155 atoms): 5 to 6 s each on one shared H100.", "r²SCAN relaxation and single point, in our DFT code, 6 runs (154 to 155 atoms): 187 to 428 s each on 8 vCPUs (AMD EPYC, Intel Xeon).", "single points in HSE06, DD-PBE0, HISS, with the search for lower states, in our DFT code, 4 runs (154 to 155 atoms): 42 to 113 s each on one H200.", "HSE06 relaxation and single point, in our DFT code, 4 runs (154 to 155 atoms): 24 to 55 s each on one H200.", "r²SCAN force constants by finite differences, in our DFT code, 3 runs (155 atoms): 199 to 1,515 s each on 8 vCPUs (AMD EPYC, Intel Xeon).", "the molecule H₂ in each method, in our DFT code (2 atoms): 46 s on one H200.", "rough r²SCAN relaxations of a search, in our DFT code, 25 runs (154 to 155 atoms): 183 to 2,214 s each on 4 vCPUs (AMD EPYC, Intel Xeon).", "single points in HSE06, DD-PBE0, HISS, with the search for lower states, in our DFT code (155 atoms): 60 s on one H100.", "HSE06 relaxation and single point, in our DFT code (155 atoms): 33 s on one H100.", "r²SCAN relaxation and single point, in our DFT code (154 atoms): 21 s on one H200.", "single points in r²SCAN, HSE06, DD-PBE0, HISS, with the search for lower states, in our DFT code (154 atoms): 91 s on one H200.", "single points in HSE06, with the search for lower states, in our DFT code (154 atoms): 38 s on one H200."]}